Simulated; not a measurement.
{"material": "amorphous Zr₀.₇Si₀.₃O₁.₄₅N₀.₃₆ on GaN", "family": "amorphous insulators on GaN and silicon carbide", "design": {"channel": "GaN", "host": "Zr", "guest": "Si", "share": 0.3, "nitrogen": 0.2}, "what": "one periodic stack of amorphous Zr₀.₇Si₀.₃O₁.₄₅N₀.₃₆ and GaN(0001), with two interfaces", "formula": "Ga120Zr28H18N136O65Si12", "method": "Quenched from the melt with the learned potential PET-MAD, and partly relaxed in r²SCAN with the channel's inner planes held. The barriers use this stack's line-up, HSE06 edges for the channel, and dielectric-dependent PBE0 edges for the vibrating glass. The channel is two mirrored halves, whose backs are capped with hydrogen and face each other across a gap.", "check_against_measurements": {"summary": "Barriers for holes were compared with 18 photoemission values from three groups, mostly of simple oxides on GaN. A change of insulator within one group's values was 0.63 eV off, against 1.03 eV for predicting no change, but among the metal oxides alone it was hardly better than predicting no change. Barriers for electrons failed the same check (1.6 eV off, no better than no change), and oxynitrides, the interface's own dipole and the other properties are unchecked.", "properties": {"barrier for holes": {"bar": "missed, with an error in a change of 0.63 eV, where 0.5 was allowed and predicting no change gives 1.03", "least_change_taken_as_resolved": "0.65 eV"}}, "failed": {"barrier for electrons": "an error in a change of 1.63 eV, against a bar of 0.50 and 1.60 for predicting no change"}}, "known_limit": "Against 12 measured cases on GaN and SiC, ten of this method's conduction edges were within about 0.8 eV, as often high as low. MgO's was about 3 eV too low, and that of an oxide of Al and Ti 1.5 eV too high. So a change in the barrier for electrons between insulators was no better than predicting none.", "caveats": ["By our own rule, a cell is partly crystallised if its cations' strongest Bragg peak is over half a perfect crystal's. Glassy ones have 0.15 to 0.4 of it, and some lie between.", "The hybrid's gaps of these glasses can miss those of real films by about 2 eV either way. Silica's is 9.9 eV against a measured 8.9 (Afanas'ev and Stesmans, 2000), and MgO's barriers on GaN are 2.3 eV for holes and 0.1 for electrons, against a measured 1.2 and 2.8 (Supardan and colleagues, 2019)."], "against_photoemission": "This very pair wasn't compared. In the check's ZrO₂ on GaN, the insulator's conduction edge over the channel's valence edge is 0.32 eV below one group's measured value, and the barrier for holes is 0.75 eV above one group's measured value. Nitrogen moves the valence edge, and this design may miss by another amount.", "quench_ps": 13.8, "partly_crystallised": false, "strongest_bragg_peak_of_the_cations": 0.216, "barriers_ev": {"electrons": 1.609, "holes": -0.029}, "r2scan_gap_at_one_k_point_ev": 1.875, "largest_force_left_ev_angstrom": 0.034, "structure_from_learned_potential": {"lattice_angstrom": [[9.567, 5.524, 0.0], [-9.567, 5.524, 0.0], [0.0, 0.0, 46.378]], "sites_fractional": [["Ga", 0.001, 0.5042, 0.6027], ["Ga", 0.1586, 0.8308, 0.6022], ["Ga", 0.992, 0.9991, 0.6057], ["Ga", 0.1633, 0.3322, 0.6054], ["Ga", 0.331, 0.6627, 0.6019], ["Ga", 0.3245, 0.1629, 0.6047], ["Ga", 0.4958, 0.4905, 0.6048], ["Ga", 0.6607, 0.8359, 0.604], ["Ga", 0.4895, 0.9959, 0.6028], ["Ga", 0.6657, 0.3303, 0.6096], ["Ga", 0.8294, 0.668, 0.6081], ["Ga", 0.835, 0.1735, 0.6043], ["N", 0.1687, 0.6692, 0.5892], ["N", 0.3264, 0.0002, 0.5901], ["N", 0.1601, 0.1647, 0.5914], ["N", 0.3308, 0.495, 0.5908], ["N", 0.496, 0.8326, 0.5894], ["N", 0.4987, 0.3258, 0.5917], ["N", 0.6595, 0.6654, 0.5929], ["N", 0.8274, 0.0009, 0.5913], ["N", 0.6617, 0.1642, 0.5925], ["N", 0.828, 0.4998, 0.5929], ["N", 0.9898, 0.833, 0.591], ["N", 0.001, 0.3354, 0.5898], ["Ga", 0.1671, 0.667, 0.5479], ["Ga", 0.3324, 0.0004, 0.5484], ["Ga", 0.1658, 0.1664, 0.5492], ["Ga", 0.333, 0.4986, 0.5487], ["Ga", 0.5, 0.8334, 0.548], ["Ga", 0.5005, 0.3317, 0.5496], ["Ga", 0.6661, 0.6664, 0.5498], ["Ga", 0.833, 0.0003, 0.5491], ["Ga", 0.6663, 0.1673, 0.5497], ["Ga", 0.8315, 0.4998, 0.5501], ["Ga", 0.9975, 0.8331, 0.5491], ["Ga", 0.0007, 0.3335, 0.5485], ["N", 0.0, 0.5, 0.5352], ["N", 0.1667, 0.8333, 0.5352], ["N", 0.0, 0.0, 0.5352], ["N", 0.1667, 0.3333, 0.5352], ["N", 0.3333, 0.6667, 0.5352], ["N", 0.3333, 0.1667, 0.5352], ["N", 0.5, 0.5, 0.5352], ["N", 0.6667, 0.8333, 0.5352], ["N", 0.5, 0.0, 0.5352], ["N", 0.6667, 0.3333, 0.5352], ["N", 0.8333, 0.6667, 0.5352], ["N", 0.8333, 0.1667, 0.5352], ["Ga", 0.0, 0.5, 0.493], ["Ga", 0.1667, 0.8333, 0.493], ["Ga", 0.0, 0.0, 0.493], ["Ga", 0.1667, 0.3333, 0.493], ["Ga", 0.3333, 0.6667, 0.493], ["Ga", 0.3333, 0.1667, 0.493], ["Ga", 0.5, 0.5, 0.493], ["Ga", 0.6667, 0.8333, 0.493], ["Ga", 0.5, 0.0, 0.493], ["Ga", 0.6667, 0.3333, 0.493], ["Ga", 0.8333, 0.6667, 0.493], ["Ga", 0.8333, 0.1667, 0.493], ["N", 0.1667, 0.6667, 0.4792], ["N", 0.3333, 1.0, 0.4792], ["N", 0.1667, 0.1667, 0.4792], ["N", 0.3333, 0.5, 0.4792], ["N", 0.5, 0.8333, 0.4792], ["N", 0.5, 0.3333, 0.4792], ["N", 0.6667, 0.6667, 0.4792], ["N", 0.8333, 1.0, 0.4792], ["N", 0.6667, 0.1667, 0.4792], ["N", 0.8333, 0.5, 0.4792], ["N", 0.0, 0.8333, 0.4792], ["N", 1.0, 0.3333, 0.4792], ["Ga", 0.1667, 0.6667, 0.437], ["Ga", 0.3333, 1.0, 0.437], ["Ga", 0.1667, 0.1667, 0.437], ["Ga", 0.3333, 0.5, 0.437], ["Ga", 0.5, 0.8333, 0.437], ["Ga", 0.5, 0.3333, 0.437], ["Ga", 0.6667, 0.6667, 0.437], ["Ga", 0.8333, 1.0, 0.437], ["Ga", 0.6667, 0.1667, 0.437], ["Ga", 0.8333, 0.5, 0.437], ["Ga", 0.0, 0.8333, 0.437], ["Ga", 1.0, 0.3333, 0.437], ["N", 0.0, 0.5, 0.4232], ["N", 0.1667, 0.8333, 0.4232], ["N", 0.0, 0.0, 0.4232], ["N", 0.1667, 0.3333, 0.4232], ["N", 0.3333, 0.6667, 0.4232], ["N", 0.3333, 0.1667, 0.4232], ["N", 0.5, 0.5, 0.4232], ["N", 0.6667, 0.8333, 0.4232], ["N", 0.5, 0.0, 0.4232], ["N", 0.6667, 0.3333, 0.4232], ["N", 0.8333, 0.6667, 0.4232], ["N", 0.8333, 0.1667, 0.4232], ["Ga", 0.0, 0.5, 0.381], ["Ga", 0.1667, 0.8333, 0.381], ["Ga", 0.0, 0.0, 0.381], ["Ga", 0.1667, 0.3333, 0.381], ["Ga", 0.3333, 0.6667, 0.381], ["Ga", 0.3333, 0.1667, 0.381], ["Ga", 0.5, 0.5, 0.381], ["Ga", 0.6667, 0.8333, 0.381], ["Ga", 0.5, 0.0, 0.381], ["Ga", 0.6667, 0.3333, 0.381], ["Ga", 0.8333, 0.6667, 0.381], ["Ga", 0.8333, 0.1667, 0.381], ["N", 0.1667, 0.6667, 0.3672], ["N", 0.3333, 1.0, 0.3672], ["N", 0.1667, 0.1667, 0.3672], ["N", 0.3333, 0.5, 0.3672], ["N", 0.5, 0.8333, 0.3672], ["N", 0.5, 0.3333, 0.3672], ["N", 0.6667, 0.6667, 0.3672], ["N", 0.8333, 1.0, 0.3672], ["N", 0.6667, 0.1667, 0.3672], ["N", 0.8333, 0.5, 0.3672], ["N", 0.0, 0.8333, 0.3672], ["N", 1.0, 0.3333, 0.3672], ["H", 0.3333, 1.0, 0.3452], ["H", 0.1667, 0.1667, 0.3452], ["H", 0.3333, 0.5, 0.3452], ["H", 0.5, 0.8333, 0.3452], ["H", 0.6667, 0.6667, 0.3452], ["H", 0.6667, 0.1667, 0.3452], ["H", 0.8333, 0.5, 0.3452], ["H", 0.0, 0.8333, 0.3452], ["H", 1.0, 0.3333, 0.3452], ["Ga", 0.0076, 0.5031, 0.9964], ["Ga", 0.1677, 0.8347, 0.0019], ["Ga", 0.0057, 0.0047, 0.0011], ["Ga", 0.172, 0.3412, 0.9991], ["Ga", 0.3387, 0.6726, 0.0012], ["Ga", 0.3352, 0.1667, 0.9988], ["Ga", 0.5033, 0.5042, 0.0016], ["Ga", 0.6735, 0.8325, 0.9992], ["Ga", 0.5018, 0.0012, 0.0002], ["Ga", 0.6691, 0.3345, 0.0075], ["Ga", 0.8358, 0.6698, 0.0015], ["Ga", 0.8328, 0.1594, 0.997], ["N", 0.1673, 0.6672, 0.0144], ["N", 0.3358, 0.0016, 0.0143], ["N", 0.1727, 0.1748, 0.0134], ["N", 0.3362, 0.5033, 0.0146], ["N", 0.5082, 0.8379, 0.0132], ["N", 0.5016, 0.3341, 0.0144], ["N", 0.6699, 0.6668, 0.015], ["N", 0.8359, 0.0008, 0.0142], ["N", 0.6713, 0.1676, 0.0133], ["N", 0.8399, 0.5011, 0.013], ["N", 0.0012, 0.8354, 0.0146], ["N", 0.9988, 0.3317, 0.0109], ["Ga", 0.1665, 0.6664, 0.0561], ["Ga", 0.3337, 0.0005, 0.0561], ["Ga", 0.1676, 0.1683, 0.0557], ["Ga", 0.3331, 0.5001, 0.0563], ["Ga", 0.5015, 0.8337, 0.0557], ["Ga", 0.4982, 0.3331, 0.0569], ["Ga", 0.667, 0.6672, 0.0565], ["Ga", 0.8335, 0.0, 0.0558], ["Ga", 0.6676, 0.1647, 0.0565], ["Ga", 0.8367, 0.502, 0.0564], ["Ga", 0.0004, 0.8342, 0.0565], ["Ga", 0.9997, 0.3329, 0.0546], ["N", 0.0, 0.5, 0.0698], ["N", 0.1667, 0.8333, 0.0698], ["N", 0.0, 0.0, 0.0698], ["N", 0.1667, 0.3333, 0.0698], ["N", 0.3333, 0.6667, 0.0698], ["N", 0.3333, 0.1667, 0.0698], ["N", 0.5, 0.5, 0.0698], ["N", 0.6667, 0.8333, 0.0698], ["N", 0.5, 0.0, 0.0698], ["N", 0.6667, 0.3333, 0.0698], ["N", 0.8333, 0.6667, 0.0698], ["N", 0.8333, 0.1667, 0.0698], ["Ga", 0.0, 0.5, 0.112], ["Ga", 0.1667, 0.8333, 0.112], ["Ga", 0.0, 0.0, 0.112], ["Ga", 0.1667, 0.3333, 0.112], ["Ga", 0.3333, 0.6667, 0.112], ["Ga", 0.3333, 0.1667, 0.112], ["Ga", 0.5, 0.5, 0.112], ["Ga", 0.6667, 0.8333, 0.112], ["Ga", 0.5, 0.0, 0.112], ["Ga", 0.6667, 0.3333, 0.112], ["Ga", 0.8333, 0.6667, 0.112], ["Ga", 0.8333, 0.1667, 0.112], ["N", 0.1667, 0.6667, 0.1258], ["N", 0.3333, 1.0, 0.1258], ["N", 0.1667, 0.1667, 0.1258], ["N", 0.3333, 0.5, 0.1258], ["N", 0.5, 0.8333, 0.1258], ["N", 0.5, 0.3333, 0.1258], ["N", 0.6667, 0.6667, 0.1258], ["N", 0.8333, 1.0, 0.1258], ["N", 0.6667, 0.1667, 0.1258], ["N", 0.8333, 0.5, 0.1258], ["N", 0.0, 0.8333, 0.1258], ["N", 1.0, 0.3333, 0.1258], ["Ga", 0.1667, 0.6667, 0.168], ["Ga", 0.3333, 1.0, 0.168], ["Ga", 0.1667, 0.1667, 0.168], ["Ga", 0.3333, 0.5, 0.168], ["Ga", 0.5, 0.8333, 0.168], ["Ga", 0.5, 0.3333, 0.168], ["Ga", 0.6667, 0.6667, 0.168], ["Ga", 0.8333, 1.0, 0.168], ["Ga", 0.6667, 0.1667, 0.168], ["Ga", 0.8333, 0.5, 0.168], ["Ga", 0.0, 0.8333, 0.168], ["Ga", 1.0, 0.3333, 0.168], ["N", 0.0, 0.5, 0.1818], ["N", 0.1667, 0.8333, 0.1818], ["N", 0.0, 0.0, 0.1818], ["N", 0.1667, 0.3333, 0.1818], ["N", 0.3333, 0.6667, 0.1818], ["N", 0.3333, 0.1667, 0.1818], ["N", 0.5, 0.5, 0.1818], ["N", 0.6667, 0.8333, 0.1818], ["N", 0.5, 0.0, 0.1818], ["N", 0.6667, 0.3333, 0.1818], ["N", 0.8333, 0.6667, 0.1818], ["N", 0.8333, 0.1667, 0.1818], ["Ga", 0.0, 0.5, 0.224], ["Ga", 0.1667, 0.8333, 0.224], ["Ga", 0.0, 0.0, 0.224], ["Ga", 0.1667, 0.3333, 0.224], ["Ga", 0.3333, 0.6667, 0.224], ["Ga", 0.3333, 0.1667, 0.224], ["Ga", 0.5, 0.5, 0.224], ["Ga", 0.6667, 0.8333, 0.224], ["Ga", 0.5, 0.0, 0.224], ["Ga", 0.6667, 0.3333, 0.224], ["Ga", 0.8333, 0.6667, 0.224], ["Ga", 0.8333, 0.1667, 0.224], ["N", 0.1667, 0.6667, 0.2378], ["N", 0.3333, 1.0, 0.2378], ["N", 0.1667, 0.1667, 0.2378], ["N", 0.3333, 0.5, 0.2378], ["N", 0.5, 0.8333, 0.2378], ["N", 0.5, 0.3333, 0.2378], ["N", 0.6667, 0.6667, 0.2378], ["N", 0.8333, 1.0, 0.2378], ["N", 0.6667, 0.1667, 0.2378], ["N", 0.8333, 0.5, 0.2378], ["N", 0.0, 0.8333, 0.2378], ["N", 1.0, 0.3333, 0.2378], ["H", 0.3333, 1.0, 0.2598], ["H", 0.1667, 0.1667, 0.2598], ["H", 0.3333, 0.5, 0.2598], ["H", 0.5, 0.8333, 0.2598], ["H", 0.6667, 0.6667, 0.2598], ["H", 0.6667, 0.1667, 0.2598], ["H", 0.8333, 0.5, 0.2598], ["H", 0.0, 0.8333, 0.2598], ["H", 1.0, 0.3333, 0.2598], ["Si", 0.204, 0.5433, 0.9456], ["Zr", 0.4946, 0.5351, 0.7813], ["N", 0.8813, 0.3941, 0.6947], ["N", 0.4098, 0.9489, 0.8016], ["Si", 0.1594, 0.0948, 0.8918], ["Zr", 0.2436, 0.8916, 0.673], ["O", 0.413, 0.3769, 0.8551], ["N", 0.6076, 0.2956, 0.7077], ["O", 0.4985, 0.019, 0.9606], ["Zr", 0.4643, 0.2699, 0.6714], ["N", 0.8393, 0.6068, 0.9056], ["Zr", 0.6758, 0.6077, 0.932], ["O", 0.0825, 0.5514, 0.8102], ["N", 0.0441, 0.5275, 0.9552], ["N", 0.4888, 0.1355, 0.8453], ["O", 0.3987, 0.0723, 0.6896], ["O", 0.8749, 0.6879, 0.719], ["O", 0.1582, 0.8464, 0.9618], ["Zr", 0.5097, 0.8805, 0.7742], ["O", 0.0556, 0.3072, 0.8079], ["Si", 0.0957, 0.1282, 0.7671], ["O", 0.7066, 0.024, 0.7973], ["O", 0.2414, 0.5802, 0.9111], ["O", 0.932, 0.4664, 0.8678], ["O", 0.1711, 0.1486, 0.7983], ["N", 0.6474, 0.3104, 0.6505], ["O", 0.3213, 0.4593, 0.805], ["O", 0.7327, 0.4517, 0.755], ["O", 0.9719, 0.0284, 0.6449], ["Zr", 0.3253, 0.9932, 0.938], ["O", 0.1785, 0.3379, 0.6463], ["O", 0.7781, 0.1698, 0.8526], ["O", 0.128, 0.8137, 0.6403], ["N", 0.6639, 0.0109, 0.7434], ["Si", 0.3235, 0.3775, 0.7322], ["O", 0.2646, 0.8358, 0.8488], ["N", 0.3392, 0.169, 0.9584], ["O", 0.0908, 0.54, 0.7453], ["O", 0.9115, 0.6842, 0.8517], ["Zr", 0.9254, 0.3503, 0.8333], ["O", 0.0886, 0.7844, 0.7715], ["O", 0.1607, 0.7582, 0.7069], ["Zr", 0.0602, 0.8374, 0.7312], ["O", 0.0427, 0.5173, 0.6404], ["O", 0.3312, 0.6746, 0.9622], ["Zr", 0.5689, 0.2441, 0.8053], ["O", 0.7945, 0.107, 0.958], ["O", 0.3052, 0.0901, 0.9005], ["O", 0.8676, 0.2131, 0.6433], ["O", 0.2906, 0.1374, 0.6456], ["Zr", 0.6543, 0.8526, 0.8309], ["Si", 0.8715, 0.1135, 0.8676], ["Si", 0.4266, 0.9645, 0.8378], ["O", 0.1872, 0.2334, 0.9089], ["O", 0.2078, 0.3994, 0.9579], ["Si", 0.4768, 0.8273, 0.6551], ["O", 0.7054, 0.8144, 0.9608], ["O", 0.8404, 0.6543, 0.9614], ["O", 0.8673, 0.2657, 0.7596], ["O", 0.5788, 0.7468, 0.7907], ["Zr", 0.194, 0.7616, 0.802], ["N", 0.5661, 0.4349, 0.8084], ["O", 0.3875, 0.8794, 0.7396], ["Zr", 0.6438, 0.0772, 0.925], ["O", 0.0298, 0.2468, 0.8606], ["N", 0.6371, 0.672, 0.8486], ["Zr", 0.5034, 0.2532, 0.8819], ["O", 0.8028, 0.8897, 0.6943], ["O", 0.6398, 0.8833, 0.645], ["O", 0.1205, 0.0287, 0.7463], ["O", 0.3036, 0.6917, 0.7792], ["O", 0.1718, 0.2865, 0.7517], ["N", 0.8407, 0.9601, 0.8521], ["Zr", 0.0317, 0.3876, 0.6683], ["Si", 0.8448, 0.5446, 0.8721], ["O", 0.011, 0.022, 0.9621], ["Zr", 0.8868, 0.4297, 0.7376], ["Si", 0.7202, 0.2911, 0.6812], ["Zr", 0.8137, 0.0451, 0.6717], ["O", 0.5165, 0.4268, 0.9115], ["O", 0.1698, 0.1067, 0.8574], ["Zr", 0.1702, 0.4687, 0.7796], ["O", 0.7657, 0.3282, 0.8101], ["N", 0.3481, 0.5396, 0.7436], ["Si", 0.5819, 0.3373, 0.7417], ["O", 0.9289, 0.0692, 0.7685], ["O", 0.4489, 0.9159, 0.91], ["Zr", 0.3728, 0.5032, 0.6712], ["O", 0.2152, 0.53, 0.6901], ["O", 0.5111, 0.5038, 0.9621], ["N", 0.6098, 0.2197, 0.9121], ["O", 0.8054, 0.6791, 0.6468], ["Zr", 0.3063, 0.7611, 0.8882], ["O", 0.6735, 0.4443, 0.8616], ["O", 0.4652, 0.4319, 0.6435], ["Zr", 0.1326, 0.137, 0.6738], ["Zr", 0.197, 0.2675, 0.8327], ["Zr", 0.8588, 0.9698, 0.9362], ["Zr", 0.845, 0.7987, 0.8728], ["Zr", 0.536, 0.0601, 0.7205], ["O", 0.7315, 0.7836, 0.9093], ["Zr", 0.2808, 0.671, 0.7242], ["O", 0.5548, 0.6045, 0.691], ["O", 0.8207, 0.0813, 0.9022], ["O", 0.6822, 0.1223, 0.6859], ["Zr", 0.0057, 0.6719, 0.9359], ["O", 0.3889, 0.6686, 0.6414], ["O", 0.4261, 0.9292, 0.6409], ["Si", 0.7977, 0.0969, 0.7668], ["O", 0.5059, 0.8805, 0.8521], ["O", 0.009, 0.9592, 0.902], ["N", 0.4629, 0.3841, 0.7488], ["O", 0.4309, 0.8202, 0.6885], ["Si", 0.5703, 0.4961, 0.8427], ["O", 0.1732, 0.7958, 0.9091], ["O", 0.5373, 0.1877, 0.7592], ["N", 0.312, 0.3177, 0.697], ["Zr", 0.7617, 0.7018, 0.6862], ["O", 0.9945, 0.1878, 0.6909], ["O", 0.1144, 0.9599, 0.691], ["Zr", 0.3446, 0.3319, 0.9376]]}, "structure_after_r2scan": {"lattice_angstrom": [[9.567, 5.524, 0.0], [-9.567, 5.524, 0.0], [0.0, 0.0, 46.378]], "sites_fractional": [["Ga", 0.0022, 0.5037, 0.6032], ["Ga", 0.1609, 0.8309, 0.6027], ["Ga", 0.994, 0.9994, 0.6056], ["Ga", 0.1651, 0.3322, 0.6055], ["Ga", 0.3327, 0.6627, 0.6022], ["Ga", 0.3263, 0.1632, 0.6049], ["Ga", 0.4976, 0.4907, 0.6053], ["Ga", 0.6624, 0.8355, 0.6043], ["Ga", 0.4913, 0.9958, 0.6029], ["Ga", 0.6668, 0.3298, 0.6098], ["Ga", 0.8306, 0.6677, 0.6081], ["Ga", 0.8364, 0.1731, 0.6046], ["N", 0.1701, 0.6688, 0.5895], ["N", 0.3282, 0.0002, 0.5902], ["N", 0.1619, 0.165, 0.5913], ["N", 0.3329, 0.4953, 0.591], ["N", 0.4978, 0.8324, 0.5895], ["N", 0.5001, 0.3262, 0.5918], ["N", 0.661, 0.6655, 0.5928], ["N", 0.8289, 0.0007, 0.5914], ["N", 0.6634, 0.1642, 0.5925], ["N", 0.8294, 0.4994, 0.593], ["N", 0.9922, 0.8329, 0.5912], ["N", 0.0024, 0.3354, 0.59], ["Ga", 0.1672, 0.6669, 0.5482], ["Ga", 0.3326, 0.0005, 0.5486], ["Ga", 0.166, 0.1665, 0.5493], ["Ga", 0.3332, 0.4986, 0.549], ["Ga", 0.5002, 0.8334, 0.5481], ["Ga", 0.5007, 0.3319, 0.5498], ["Ga", 0.6661, 0.6664, 0.5499], ["Ga", 0.833, 0.0004, 0.5492], ["Ga", 0.6666, 0.1674, 0.5498], ["Ga", 0.8317, 0.4998, 0.5503], ["Ga", 0.9978, 0.8331, 0.5493], ["Ga", 0.001, 0.3336, 0.5487], ["N", 0.0, 0.5, 0.5352], ["N", 0.1667, 0.8333, 0.5352], ["N", 0.0, 0.0, 0.5352], ["N", 0.1667, 0.3333, 0.5352], ["N", 0.3333, 0.6667, 0.5352], ["N", 0.3333, 0.1667, 0.5352], ["N", 0.5, 0.5, 0.5352], ["N", 0.6667, 0.8333, 0.5352], ["N", 0.5, 0.0, 0.5352], ["N", 0.6667, 0.3333, 0.5352], ["N", 0.8333, 0.6667, 0.5352], ["N", 0.8333, 0.1667, 0.5352], ["Ga", 0.0, 0.5, 0.493], ["Ga", 0.1667, 0.8333, 0.493], ["Ga", 0.0, 0.0, 0.493], ["Ga", 0.1667, 0.3333, 0.493], ["Ga", 0.3333, 0.6667, 0.493], ["Ga", 0.3333, 0.1667, 0.493], ["Ga", 0.5, 0.5, 0.493], ["Ga", 0.6667, 0.8333, 0.493], ["Ga", 0.5, 0.0, 0.493], ["Ga", 0.6667, 0.3333, 0.493], ["Ga", 0.8333, 0.6667, 0.493], ["Ga", 0.8333, 0.1667, 0.493], ["N", 0.1667, 0.6667, 0.4792], ["N", 0.3333, 1.0, 0.4792], ["N", 0.1667, 0.1667, 0.4792], ["N", 0.3333, 0.5, 0.4792], ["N", 0.5, 0.8333, 0.4792], ["N", 0.5, 0.3333, 0.4792], ["N", 0.6667, 0.6667, 0.4792], ["N", 0.8333, 1.0, 0.4792], ["N", 0.6667, 0.1667, 0.4792], ["N", 0.8333, 0.5, 0.4792], ["N", 0.0, 0.8333, 0.4792], ["N", 1.0, 0.3333, 0.4792], ["Ga", 0.1667, 0.6667, 0.437], ["Ga", 0.3333, 1.0, 0.437], ["Ga", 0.1667, 0.1667, 0.437], ["Ga", 0.3333, 0.5, 0.437], ["Ga", 0.5, 0.8333, 0.437], ["Ga", 0.5, 0.3333, 0.437], ["Ga", 0.6667, 0.6667, 0.437], ["Ga", 0.8333, 1.0, 0.437], ["Ga", 0.6667, 0.1667, 0.437], ["Ga", 0.8333, 0.5, 0.437], ["Ga", 0.0, 0.8333, 0.437], ["Ga", 1.0, 0.3333, 0.437], ["N", 0.0, 0.5, 0.4232], ["N", 0.1667, 0.8333, 0.4232], ["N", 0.0, 0.0, 0.4232], ["N", 0.1667, 0.3333, 0.4232], ["N", 0.3333, 0.6667, 0.4232], ["N", 0.3333, 0.1667, 0.4232], ["N", 0.5, 0.5, 0.4232], ["N", 0.6667, 0.8333, 0.4232], ["N", 0.5, 0.0, 0.4232], ["N", 0.6667, 0.3333, 0.4232], ["N", 0.8333, 0.6667, 0.4232], ["N", 0.8333, 0.1667, 0.4232], ["Ga", 0.0, 0.5, 0.381], ["Ga", 0.1667, 0.8333, 0.381], ["Ga", 0.0, 0.0, 0.381], ["Ga", 0.1667, 0.3333, 0.381], ["Ga", 0.3333, 0.6667, 0.381], ["Ga", 0.3333, 0.1667, 0.381], ["Ga", 0.5, 0.5, 0.381], ["Ga", 0.6667, 0.8333, 0.381], ["Ga", 0.5, 0.0, 0.381], ["Ga", 0.6667, 0.3333, 0.381], ["Ga", 0.8333, 0.6667, 0.381], ["Ga", 0.8333, 0.1667, 0.381], ["N", 0.1667, 0.6667, 0.3672], ["N", 0.3333, 1.0, 0.3672], ["N", 0.1667, 0.1667, 0.3672], ["N", 0.3333, 0.5, 0.3672], ["N", 0.5, 0.8333, 0.3672], ["N", 0.5, 0.3333, 0.3672], ["N", 0.6667, 0.6667, 0.3672], ["N", 0.8333, 1.0, 0.3672], ["N", 0.6667, 0.1667, 0.3672], ["N", 0.8333, 0.5, 0.3672], ["N", 0.0, 0.8333, 0.3672], ["N", 1.0, 0.3333, 0.3672], ["H", 0.3333, 1.0, 0.3452], ["H", 0.1667, 0.1667, 0.3452], ["H", 0.3333, 0.5, 0.3452], ["H", 0.5, 0.8333, 0.3452], ["H", 0.6667, 0.6667, 0.3452], ["H", 0.6667, 0.1667, 0.3452], ["H", 0.8333, 0.5, 0.3452], ["H", 0.0, 0.8333, 0.3452], ["H", 1.0, 0.3333, 0.3452], ["Ga", 0.0077, 0.5027, 0.9963], ["Ga", 0.167, 0.8342, 0.0018], ["Ga", 0.0051, 0.0045, 0.0008], ["Ga", 0.1715, 0.3408, 0.9989], ["Ga", 0.3383, 0.672, 0.0009], ["Ga", 0.3351, 0.1664, 0.9985], ["Ga", 0.5029, 0.504, 0.0015], ["Ga", 0.6732, 0.8326, 0.9991], ["Ga", 0.5013, 0.001, 0.0], ["Ga", 0.6688, 0.3347, 0.0067], ["Ga", 0.8355, 0.6698, 0.0009], ["Ga", 0.8322, 0.1588, 0.9969], ["N", 0.1677, 0.6673, 0.0144], ["N", 0.3354, 0.0012, 0.0143], ["N", 0.1724, 0.1747, 0.0134], ["N", 0.336, 0.5031, 0.0146], ["N", 0.5076, 0.8375, 0.0132], ["N", 0.5016, 0.334, 0.0144], ["N", 0.6699, 0.6666, 0.0149], ["N", 0.8357, 0.0006, 0.0143], ["N", 0.6708, 0.1676, 0.0132], ["N", 0.84, 0.5013, 0.0129], ["N", 0.0008, 0.8353, 0.0146], ["N", 0.9987, 0.3312, 0.0111], ["Ga", 0.1666, 0.6665, 0.0559], ["Ga", 0.3335, 0.0004, 0.056], ["Ga", 0.1675, 0.1683, 0.0555], ["Ga", 0.333, 0.5001, 0.0562], ["Ga", 0.5014, 0.8336, 0.0555], ["Ga", 0.4983, 0.333, 0.0566], ["Ga", 0.6671, 0.6673, 0.0563], ["Ga", 0.8334, 1.0, 0.0557], ["Ga", 0.6676, 0.1649, 0.0562], ["Ga", 0.8366, 0.502, 0.0561], ["Ga", 0.0002, 0.8342, 0.0563], ["Ga", 0.9996, 0.3327, 0.0544], ["N", 0.0, 0.5, 0.0698], ["N", 0.1667, 0.8333, 0.0698], ["N", 0.0, 0.0, 0.0698], ["N", 0.1667, 0.3333, 0.0698], ["N", 0.3333, 0.6667, 0.0698], ["N", 0.3333, 0.1667, 0.0698], ["N", 0.5, 0.5, 0.0698], ["N", 0.6667, 0.8333, 0.0698], ["N", 0.5, 0.0, 0.0698], ["N", 0.6667, 0.3333, 0.0698], ["N", 0.8333, 0.6667, 0.0698], ["N", 0.8333, 0.1667, 0.0698], ["Ga", 0.0, 0.5, 0.112], ["Ga", 0.1667, 0.8333, 0.112], ["Ga", 0.0, 0.0, 0.112], ["Ga", 0.1667, 0.3333, 0.112], ["Ga", 0.3333, 0.6667, 0.112], ["Ga", 0.3333, 0.1667, 0.112], ["Ga", 0.5, 0.5, 0.112], ["Ga", 0.6667, 0.8333, 0.112], ["Ga", 0.5, 0.0, 0.112], ["Ga", 0.6667, 0.3333, 0.112], ["Ga", 0.8333, 0.6667, 0.112], ["Ga", 0.8333, 0.1667, 0.112], ["N", 0.1667, 0.6667, 0.1258], ["N", 0.3333, 1.0, 0.1258], ["N", 0.1667, 0.1667, 0.1258], ["N", 0.3333, 0.5, 0.1258], ["N", 0.5, 0.8333, 0.1258], ["N", 0.5, 0.3333, 0.1258], ["N", 0.6667, 0.6667, 0.1258], ["N", 0.8333, 1.0, 0.1258], ["N", 0.6667, 0.1667, 0.1258], ["N", 0.8333, 0.5, 0.1258], ["N", 0.0, 0.8333, 0.1258], ["N", 1.0, 0.3333, 0.1258], ["Ga", 0.1667, 0.6667, 0.168], ["Ga", 0.3333, 1.0, 0.168], ["Ga", 0.1667, 0.1667, 0.168], ["Ga", 0.3333, 0.5, 0.168], ["Ga", 0.5, 0.8333, 0.168], ["Ga", 0.5, 0.3333, 0.168], ["Ga", 0.6667, 0.6667, 0.168], ["Ga", 0.8333, 1.0, 0.168], ["Ga", 0.6667, 0.1667, 0.168], ["Ga", 0.8333, 0.5, 0.168], ["Ga", 0.0, 0.8333, 0.168], ["Ga", 1.0, 0.3333, 0.168], ["N", 0.0, 0.5, 0.1818], ["N", 0.1667, 0.8333, 0.1818], ["N", 0.0, 0.0, 0.1818], ["N", 0.1667, 0.3333, 0.1818], ["N", 0.3333, 0.6667, 0.1818], ["N", 0.3333, 0.1667, 0.1818], ["N", 0.5, 0.5, 0.1818], ["N", 0.6667, 0.8333, 0.1818], ["N", 0.5, 0.0, 0.1818], ["N", 0.6667, 0.3333, 0.1818], ["N", 0.8333, 0.6667, 0.1818], ["N", 0.8333, 0.1667, 0.1818], ["Ga", 0.0, 0.5, 0.224], ["Ga", 0.1667, 0.8333, 0.224], ["Ga", 0.0, 0.0, 0.224], ["Ga", 0.1667, 0.3333, 0.224], ["Ga", 0.3333, 0.6667, 0.224], ["Ga", 0.3333, 0.1667, 0.224], ["Ga", 0.5, 0.5, 0.224], ["Ga", 0.6667, 0.8333, 0.224], ["Ga", 0.5, 0.0, 0.224], ["Ga", 0.6667, 0.3333, 0.224], ["Ga", 0.8333, 0.6667, 0.224], ["Ga", 0.8333, 0.1667, 0.224], ["N", 0.1667, 0.6667, 0.2378], ["N", 0.3333, 1.0, 0.2378], ["N", 0.1667, 0.1667, 0.2378], ["N", 0.3333, 0.5, 0.2378], ["N", 0.5, 0.8333, 0.2378], ["N", 0.5, 0.3333, 0.2378], ["N", 0.6667, 0.6667, 0.2378], ["N", 0.8333, 1.0, 0.2378], ["N", 0.6667, 0.1667, 0.2378], ["N", 0.8333, 0.5, 0.2378], ["N", 0.0, 0.8333, 0.2378], ["N", 1.0, 0.3333, 0.2378], ["H", 0.3333, 1.0, 0.2598], ["H", 0.1667, 0.1667, 0.2598], ["H", 0.3333, 0.5, 0.2598], ["H", 0.5, 0.8333, 0.2598], ["H", 0.6667, 0.6667, 0.2598], ["H", 0.6667, 0.1667, 0.2598], ["H", 0.8333, 0.5, 0.2598], ["H", 0.0, 0.8333, 0.2598], ["H", 1.0, 0.3333, 0.2598], ["Si", 0.2026, 0.5402, 0.9455], ["Zr", 0.4932, 0.5258, 0.782], ["N", 0.8831, 0.3845, 0.6949], ["N", 0.4099, 0.9349, 0.8025], ["Si", 0.1557, 0.0893, 0.892], ["Zr", 0.2492, 0.8851, 0.6739], ["O", 0.4113, 0.3711, 0.8557], ["N", 0.6113, 0.2916, 0.7081], ["O", 0.4953, 0.0158, 0.9607], ["Zr", 0.4663, 0.2668, 0.6718], ["N", 0.8361, 0.6009, 0.9055], ["Zr", 0.6722, 0.603, 0.9317], ["O", 0.0874, 0.5433, 0.8112], ["N", 0.044, 0.5258, 0.9553], ["N", 0.4866, 0.1287, 0.8454], ["O", 0.4003, 0.0692, 0.6897], ["O", 0.872, 0.6811, 0.719], ["O", 0.1572, 0.843, 0.962], ["Zr", 0.5085, 0.87, 0.774], ["O", 0.0515, 0.2958, 0.808], ["Si", 0.0961, 0.1191, 0.7673], ["O", 0.7066, 0.0128, 0.7972], ["O", 0.2405, 0.5757, 0.9111], ["O", 0.9293, 0.4592, 0.8682], ["O", 0.1705, 0.1407, 0.7986], ["N", 0.6491, 0.3072, 0.6507], ["O", 0.3186, 0.4515, 0.8055], ["O", 0.7323, 0.4422, 0.7561], ["O", 0.9766, 0.027, 0.6447], ["Zr", 0.3219, 0.9887, 0.9379], ["O", 0.1826, 0.339, 0.6461], ["O", 0.7736, 0.1614, 0.8525], ["O", 0.1356, 0.8135, 0.6408], ["N", 0.6643, 0.0015, 0.7432], ["Si", 0.3236, 0.3701, 0.7325], ["O", 0.2613, 0.83, 0.8493], ["N", 0.3381, 0.1668, 0.9583], ["O", 0.0859, 0.5262, 0.7456], ["O", 0.907, 0.6759, 0.8515], ["Zr", 0.9246, 0.3434, 0.8336], ["O", 0.0863, 0.7728, 0.7714], ["O", 0.1588, 0.7496, 0.7076], ["Zr", 0.0579, 0.8289, 0.7314], ["O", 0.0418, 0.5145, 0.6408], ["O", 0.3313, 0.6709, 0.962], ["Zr", 0.5687, 0.2374, 0.8054], ["O", 0.7931, 0.1054, 0.9582], ["O", 0.3018, 0.0847, 0.9008], ["O", 0.8706, 0.2105, 0.6435], ["O", 0.2949, 0.1399, 0.6454], ["Zr", 0.6499, 0.8465, 0.8315], ["Si", 0.8669, 0.1061, 0.8678], ["Si", 0.4242, 0.9566, 0.8385], ["O", 0.1842, 0.2287, 0.909], ["O", 0.2064, 0.3962, 0.958], ["Si", 0.4803, 0.8271, 0.6554], ["O", 0.7034, 0.8133, 0.9609], ["O", 0.8395, 0.6518, 0.9611], ["O", 0.8677, 0.2558, 0.7603], ["O", 0.5735, 0.7357, 0.7914], ["Zr", 0.1917, 0.7518, 0.8022], ["N", 0.5629, 0.425, 0.8089], ["O", 0.3888, 0.875, 0.7397], ["Zr", 0.6419, 0.0776, 0.9251], ["O", 0.0255, 0.2386, 0.861], ["N", 0.6377, 0.6658, 0.8487], ["Zr", 0.4989, 0.247, 0.8817], ["O", 0.8143, 0.8913, 0.6941], ["O", 0.6435, 0.8817, 0.6454], ["O", 0.1256, 0.0222, 0.7466], ["O", 0.2985, 0.6841, 0.7772], ["O", 0.171, 0.2771, 0.7518], ["N", 0.8361, 0.9523, 0.8525], ["Zr", 0.0374, 0.3872, 0.6686], ["Si", 0.8418, 0.5372, 0.8721], ["O", 0.0086, 0.0185, 0.962], ["Zr", 0.8825, 0.4175, 0.7378], ["Si", 0.7221, 0.2855, 0.6812], ["Zr", 0.8169, 0.0442, 0.6722], ["O", 0.513, 0.4244, 0.9113], ["O", 0.1663, 0.0992, 0.8577], ["Zr", 0.1675, 0.4574, 0.7796], ["O", 0.7659, 0.3225, 0.8105], ["N", 0.3453, 0.5295, 0.7441], ["Si", 0.5821, 0.3301, 0.7422], ["O", 0.9284, 0.0574, 0.7681], ["O", 0.4451, 0.9167, 0.9102], ["Zr", 0.375, 0.5018, 0.6716], ["O", 0.2184, 0.5282, 0.6907], ["O", 0.5091, 0.4993, 0.9623], ["N", 0.6087, 0.2208, 0.9125], ["O", 0.8058, 0.678, 0.6465], ["Zr", 0.3063, 0.7582, 0.8882], ["O", 0.671, 0.4367, 0.8618], ["O", 0.4712, 0.4339, 0.644], ["Zr", 0.134, 0.1293, 0.6741], ["Zr", 0.194, 0.2598, 0.8326], ["Zr", 0.8561, 0.9662, 0.9361], ["Zr", 0.8416, 0.7914, 0.8727], ["Zr", 0.5381, 0.0553, 0.721], ["O", 0.7292, 0.7793, 0.9095], ["Zr", 0.2768, 0.6642, 0.726], ["O", 0.5566, 0.6127, 0.6908], ["O", 0.816, 0.076, 0.9024], ["O", 0.6813, 0.1162, 0.6858], ["Zr", 0.004, 0.6689, 0.9356], ["O", 0.3909, 0.6685, 0.6416], ["O", 0.4314, 0.9304, 0.6409], ["Si", 0.7977, 0.0864, 0.7669], ["O", 0.5009, 0.8716, 0.8541], ["O", 0.0059, 0.9546, 0.9025], ["N", 0.4633, 0.377, 0.749], ["O", 0.4299, 0.8205, 0.6884], ["Si", 0.5685, 0.4892, 0.8431], ["O", 0.1703, 0.7911, 0.9091], ["O", 0.537, 0.1794, 0.7595], ["N", 0.3164, 0.3151, 0.6969], ["Zr", 0.7628, 0.6999, 0.686], ["O", 0.9996, 0.1857, 0.6907], ["O", 0.1181, 0.954, 0.6912], ["Zr", 0.3422, 0.3288, 0.9374]]}, "definitions": "The barrier for holes is the channel's valence edge less the insulator's, and that for electrons is the insulator's conduction edge less the channel's. By our own rule, the glass's valence edge passes over one filled level for every 20 anions, which in oxides usually puts it 0.2 to 0.7 eV under the highest, and with nitrogen can put it further. Its conduction edge passes over up to as many empty levels that are spread over fewer than ten atoms.", "run_times": ["r²SCAN and HSE06 on the channel's crystal (4 atoms): 11 s on 16 vCPUs (Intel Xeon).", "melt, quench and vibrations of the glass with PET-MAD, 6 runs (104 atoms): 2,156 to 2,627 s each on 4 vCPUs (AMD EPYC).", "r²SCAN relaxation of the glass in the DFT code, 6 runs (104 atoms): 199 to 451 s each on 16 vCPUs (AMD EPYC, Intel Xeon).", "levels of the glass in the DFT code, once with HSE06 and twice with dielectric-dependent PBE0, 6 runs (104 atoms): 193 to 361 s each on 16 vCPUs (AMD EPYC, Intel Xeon).", "melt and quench of the insulator on the channel with PET-MAD, 10 runs (289 atoms): 654 to 1,839 s each on 16 vCPUs (AMD EPYC, Intel Xeon).", "r²SCAN relaxation of the stack in the DFT code, 10 runs (379 atoms): 376 to 595 s each on 16 vCPUs (AMD EPYC, Intel Xeon)."]}